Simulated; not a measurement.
{"series": "infrared bands: on amorphous SiO₂ with 4.1 OH per nm²: a precursor of Si binds at O–H and loses OMe as MeOH", "what_changes": "the rest of the precursor", "about": "These values are gathered from the members' own records, and the series may have further members that aren't given here. A pair of members is compared in the methods that have both. The methods disagree on it if two put it in opposite orders, each by more than any stated margin, and it's otherwise too close to tell if one is within that margin. Signs are counted likewise. A percentage is null where the mean size is within the margin. Agreement between methods doesn't show that they're right.", "quantities": [{"quantity": "the harmonic wavenumber of the mean C–H stretch of CH₃ on O, after the step, in cm⁻¹", "methods_and_checks": ["Plane-wave PAW DFT on slabs in VASP 6.6.1, with each method's force constants at its own minimum, for the atoms around the named group alone. In the quantity's name, M stands for an added group's central atom, A for one of the face's own atoms other than C, N, O or a chalcogen, and Hal for a halogen. A mean is over r²SCAN+rVV10's modes of that motion, by our code's assignment, whatever their phase or intensity, so neither it nor a highest mode need be where a member's band peaks. The other methods' modes are matched to those. Anharmonicity, which these values lack, lowers a stretch of H by about 4%, or more if it's hydrogen-bonded. Against 27 measured bands of groups on oxides and nitrides, mostly as powders or films, r²SCAN+rVV10's wavenumbers (with anharmonicity for stretches of H, and otherwise harmonic) are a median 1.5% off, or 27 cm⁻¹, with 11 too high. 25 are within 6%, and the worst is 9% off. Of 24 differences of 20 cm⁻¹ or more between like bands, 19 have the right sign, and their median error is 60%. 2 more measured bands couldn't be matched with a calculated one. 1 hadn't finished, and couldn't turn the verdict. That missed our marks, which were a median of 2.5%, nine in ten within 6%, four signs in five, and differences to 50%."], "members": [{"member": "Si(nPr)(OMe)₃", "r²SCAN+rVV10": 3077.0, "rev-vdW-DF2": 2992.0, "PBEsol": 3002.0}, {"member": "SiPh(OMe)₃", "r²SCAN+rVV10": 3067.0, "rev-vdW-DF2": 2984.0, "PBEsol": 2991.0}], "agreement": {"margin": 10.0, "all methods": {"on_each_member's_sign": {"agree": 2, "disagree": 0}, "on_each_pair's_order": {"agree": 0, "disagree": 0, "too_close_to_tell": 1}}, "rev-vdW-DF2 against r²SCAN+rVV10": {"on_each_member's_sign": {"agree": 2, "disagree": 0}, "on_each_pair's_order": {"agree": 0, "disagree": 0, "too_close_to_tell": 1}, "mean_difference": -84.0, "mean_absolute_difference_as_percent_of_the_mean_size": 2.7, "mean_absolute_difference_in_changes_between_members_as_percent_of_their_mean_size": null}, "PBEsol against r²SCAN+rVV10": {"on_each_member's_sign": {"agree": 2, "disagree": 0}, "on_each_pair's_order": {"agree": 0, "disagree": 0, "too_close_to_tell": 1}, "mean_difference": -75.5, "mean_absolute_difference_as_percent_of_the_mean_size": 2.5, "mean_absolute_difference_in_changes_between_members_as_percent_of_their_mean_size": null}}}, {"quantity": "the harmonic wavenumber of the mean umbrella of CH₃ on O, after the step, in cm⁻¹", "methods_and_checks": ["Plane-wave PAW DFT on slabs in VASP 6.6.1, with each method's force constants at its own minimum, for the atoms around the named group alone. In the quantity's name, M stands for an added group's central atom, A for one of the face's own atoms other than C, N, O or a chalcogen, and Hal for a halogen. A mean is over r²SCAN+rVV10's modes of that motion, by our code's assignment, whatever their phase or intensity, so neither it nor a highest mode need be where a member's band peaks. The other methods' modes are matched to those. Anharmonicity, which these values lack, lowers a stretch of H by about 4%, or more if it's hydrogen-bonded. Against 27 measured bands of groups on oxides and nitrides, mostly as powders or films, r²SCAN+rVV10's wavenumbers (with anharmonicity for stretches of H, and otherwise harmonic) are a median 1.5% off, or 27 cm⁻¹, with 11 too high. 25 are within 6%, and the worst is 9% off. Of 24 differences of 20 cm⁻¹ or more between like bands, 19 have the right sign, and their median error is 60%. 2 more measured bands couldn't be matched with a calculated one. 1 hadn't finished, and couldn't turn the verdict. That missed our marks, which were a median of 2.5%, nine in ten within 6%, four signs in five, and differences to 50%."], "members": [{"member": "Si(nPr)(OMe)₃", "r²SCAN+rVV10": 1475.0, "rev-vdW-DF2": 1431.0, "PBEsol": 1411.0}, {"member": "SiPh(OMe)₃", "r²SCAN+rVV10": 1474.0, "rev-vdW-DF2": 1430.0, "PBEsol": 1411.0}], "agreement": {"margin": 10.0, "all methods": {"on_each_member's_sign": {"agree": 2, "disagree": 0}, "on_each_pair's_order": {"agree": 0, "disagree": 0, "too_close_to_tell": 1}}, "rev-vdW-DF2 against r²SCAN+rVV10": {"on_each_member's_sign": {"agree": 2, "disagree": 0}, "on_each_pair's_order": {"agree": 0, "disagree": 0, "too_close_to_tell": 1}, "mean_difference": -44.0, "mean_absolute_difference_as_percent_of_the_mean_size": 3.0, "mean_absolute_difference_in_changes_between_members_as_percent_of_their_mean_size": null}, "PBEsol against r²SCAN+rVV10": {"on_each_member's_sign": {"agree": 2, "disagree": 0}, "on_each_pair's_order": {"agree": 0, "disagree": 0, "too_close_to_tell": 1}, "mean_difference": -63.5, "mean_absolute_difference_as_percent_of_the_mean_size": 4.3, "mean_absolute_difference_in_changes_between_members_as_percent_of_their_mean_size": null}}}]}